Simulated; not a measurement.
{"material": "amorphous Si₇₄Zr₁₈B₈ oxide", "family": "silicate glasses and oxynitrides", "design": {"base": "Si", "second": "B", "second_percent": 8, "third": "Zr", "third_percent": 18, "fourth": null, "fourth_percent": 0, "nitrogen": 0}, "nominal_atomic_percent": {"B": 2.7, "O": 66.22, "Si": 25.0, "Zr": 6.08}, "method": "One cell of this glass, which learned potentials quenched from the melt and DFT then relaxed. One cell's values scatter about the glass's. Springs kept the hot anions from pairing. So fast a quench leaves more disorder than a real glass has, and the composition may really crystallise or unmix. VASP then calculated the cells in r²SCAN+rVV10 at one k-point, without spin. A cell counts as relaxed if no force is over 0.15 eV/Å. A learned potential proposes how the ions follow a strain or a field, and directions in which it slides are pinned. That can leave one cell's modulus a fifth too high. The moduli are Voigt's averages, an upper bound. Neighbours are counted within 1.32 times the cation's usual distance to its three nearest anions, and their means are over the cations. The mean bond length averages each kind of bond's median. The formation energy is from the elements' crystals and molecules, whose runs had their own cutoff and k-meshes, with no correction. The electrons' responses are plain r²SCAN's. The spectrum is of independent electrons on a finer mesh, with the empty bands raised by HSE06's shift. Tauc's line is fitted where α is 30,000 to 200,000 per cm, and no gap is given where it ends well below the cells' lowest transitions. The index is at 633 nm, from ε∞ in a finite field, with that spectrum's dispersion.", "check_against_measurements": {"summary": "Against measurements on dense films and bulk glasses of oxides and oxynitrides, this method's mean error, and its root-mean-square error in a change, were: density 1% low and 5% (45 cases); Young's modulus 18% low and 21% (29 cases); index 1% high and 3% (34 cases); dielectric constant κ 3% low and 37% (76 cases); Tauc gap 13% low and 23% (31 cases, and 1 with no value). Over amorphous materials of all sorts, they were 1% high and 2% for 50 bond lengths, and 1% high and 13% for 53 coordination numbers. No formation energy or thermal conductivity was compared.", "properties": {"density": {"bar": "met", "least_change_taken_as_resolved": "12%"}, "Young's modulus": {"bar": "missed, with an error in a change of 21% (23% among films), against a bar of 11% and 64% for predicting no change", "least_change_taken_as_resolved": "26%"}, "refractive index": {"bar": "missed, with an error in a change of 4.1% among films, against a bar of 3.5% and 19% for predicting no change", "least_change_taken_as_resolved": "7%"}, "dielectric constant κ": {"bar": "missed, with an error in a change of 37% (45% among films), against a bar of 15% and 90% for predicting no change", "least_change_taken_as_resolved": "57%"}, "Tauc gap": {"bar": "missed, with an error in a change of 23%, against a bar of 9% and 39% for predicting no change", "least_change_taken_as_resolved": "26%"}, "mean bond length": {"bar": "missed, with an error in a change of 2.7% among films, against a bar of 2% and 22% for predicting no change", "least_change_taken_as_resolved": "4%"}, "mean coordination number": {"bar": "missed, with an error in a change of 13% (15% among films), against a bar of 10% and 69% for predicting no change", "least_change_taken_as_resolved": "17%"}}}, "atoms_in_the_cell": {"B": 2, "O": 65, "Si": 25, "Zr": 6}, "density_g_per_cm3": 2.895, "youngs_modulus_gpa": 68.303, "mean_coordination": 4.242, "mean_bond_length_angstrom": 1.715, "formation_energy_ev_per_atom": -3.014, "static_dielectric_constant": 6.067, "refractive_index": 1.612, "tauc_gap_ev": 5.815, "bulk_modulus_gpa": 33.566, "shear_modulus_gpa": 29.419, "electronic_dielectric_constant": 2.554, "hse06_gap_between_levels_at_gamma_ev": 5.493, "failures": [], "structure_from_the_learned_potential": {"cubic_cell_side_angstrom": 11.198, "positions_angstrom": {"B": [[10.372, 8.652, 9.074], [3.372, 2.774, 9.491]], "O": [[10.022, 9.918, 9.039], [7.068, 8.642, 5.733], [4.422, 3.191, 10.236], [9.913, 0.837, 7.413], [7.68, 10.313, 7.654], [5.823, 6.915, 3.478], [10.061, 6.769, 3.712], [0.468, 11.097, 1.092], [1.251, 10.632, 3.661], [3.176, 1.574, 8.891], [3.362, 6.576, 2.547], [3.748, 3.448, 6.543], [8.578, 9.008, 3.083], [0.786, 9.839, 6.212], [0.083, 0.807, 9.739], [4.627, 7.382, 10.078], [4.23, 10.385, 4.462], [0.522, 7.427, 5.606], [8.557, 3.4, 2.505], [10.56, 4.936, 8.441], [1.297, 5.628, 3.88], [3.819, 9.792, 10.79], [3.302, 9.109, 8.28], [4.857, 8.604, 1.723], [5.875, 3.519, 8.067], [11.16, 3.046, 2.461], [7.062, 2.832, 10.389], [4.258, 11.114, 1.88], [2.316, 9.327, 1.662], [8.499, 9.597, 0.456], [4.051, 8.037, 5.83], [5.514, 6.186, 1.015], [7.123, 0.628, 0.661], [6.377, 0.433, 3.365], [4.087, 5.499, 8.063], [9.105, 0.97, 2.794], [10.635, 5.081, 5.713], [3.668, 4.365, 3.939], [2.262, 0.537, 5.967], [0.576, 3.006, 6.969], [6.204, 5.221, 9.946], [8.64, 10.9, 5.359], [5.798, 3.197, 2.611], [1.591, 5.386, 7.202], [9.987, 1.877, 0.567], [1.841, 6.178, 9.665], [8.686, 0.879, 9.728], [0.033, 8.048, 8.182], [8.642, 2.291, 5.388], [5.851, 3.03, 5.038], [5.8, 5.446, 6.189], [6.196, 0.674, 9.291], [5.793, 9.323, 9.059], [10.941, 0.935, 5.106], [7.308, 7.403, 10.655], [1.329, 2.325, 0.322], [11.085, 8.8, 2.339], [9.532, 8.735, 6.45], [9.295, 7.196, 1.258], [5.141, 10.912, 7.061], [0.053, 4.682, 0.289], [2.42, 3.719, 9.007], [2.188, 4.351, 1.781], [3.955, 1.716, 3.763], [9.888, 7.774, 10.076]], "Si": [[4.877, 7.054, 2.204], [0.883, 3.615, 1.227], [0.961, 11.116, 5.166], [11.11, 8.52, 6.584], [6.202, 10.65, 8.249], [5.894, 6.585, 10.703], [9.698, 2.373, 2.1], [9.484, 1.031, 5.841], [0.022, 6.192, 4.678], [0.18, 4.56, 7.056], [0.193, 1.173, 0.117], [4.75, 3.153, 3.827], [0.959, 9.991, 2.189], [4.688, 0.3, 3.412], [2.634, 5.233, 3.061], [8.625, 8.075, 0.062], [9.932, 0.346, 8.933], [2.567, 5.301, 8.497], [4.958, 4.428, 7.086], [7.26, 1.226, 10.386], [8.185, 9.639, 6.259], [3.811, 9.728, 1.198], [5.895, 3.672, 9.684], [4.299, 8.888, 9.52], [9.719, 7.96, 2.658]], "Zr": [[5.734, 7.237, 5.384], [3.633, 9.883, 6.361], [11.14, 5.925, 10.01], [7.888, 10.708, 2.126], [7.322, 2.405, 3.773], [2.39, 2.221, 7.162]]}}, "structure_relaxed_by_dft": {"cubic_cell_side_angstrom": 10.986, "positions_angstrom": {"B": [[10.045, 8.458, 8.981], [3.428, 2.812, 9.458]], "O": [[9.672, 9.708, 8.826], [6.372, 8.957, 5.696], [4.496, 3.382, 10.084], [9.706, 0.907, 7.303], [7.309, 10.567, 7.465], [5.935, 6.803, 3.342], [9.679, 6.348, 3.589], [0.394, 10.792, 1.149], [1.145, 10.153, 3.656], [3.254, 1.51, 9.119], [3.46, 6.531, 2.486], [3.813, 3.125, 6.484], [8.44, 8.792, 3.252], [0.143, 9.592, 6.082], [0.108, 0.714, 9.591], [4.513, 7.293, 9.662], [4.153, 10.086, 4.318], [0.068, 7.081, 5.58], [8.394, 3.493, 2.432], [10.594, 4.625, 8.091], [1.271, 5.759, 3.667], [3.752, 9.66, 10.503], [2.876, 8.94, 8.033], [4.911, 8.565, 1.644], [6.046, 3.293, 7.894], [0.022, 3.182, 2.418], [7.054, 2.893, 10.325], [4.108, 0.028, 1.838], [2.293, 9.059, 1.573], [8.427, 9.512, 0.635], [3.992, 7.634, 5.71], [5.506, 6.164, 0.829], [7.04, 0.741, 0.904], [6.239, 0.516, 3.445], [4.273, 5.232, 7.663], [8.978, 1.116, 2.879], [10.615, 4.521, 5.381], [3.539, 4.414, 4.075], [2.204, 0.046, 5.978], [0.914, 2.596, 6.818], [6.345, 5.283, 9.553], [8.484, 10.727, 5.224], [5.597, 3.223, 2.748], [1.778, 5.076, 6.742], [9.841, 1.88, 0.595], [1.957, 6.123, 9.102], [8.482, 0.86, 9.629], [10.727, 7.737, 8.029], [8.467, 2.348, 5.341], [5.722, 3.18, 5.174], [6.139, 5.35, 6.128], [5.94, 0.667, 9.464], [5.311, 9.306, 8.335], [10.792, 0.954, 4.973], [7.092, 7.647, 10.254], [1.402, 2.217, 0.395], [10.823, 8.37, 2.214], [8.8, 8.422, 6.448], [8.725, 6.985, 1.315], [4.712, 0.362, 7.019], [0.27, 4.664, 0.148], [2.487, 3.648, 8.83], [2.332, 4.278, 1.759], [3.83, 1.696, 3.902], [9.743, 7.659, 10.082]], "Si": [[4.957, 6.993, 2.091], [1.003, 3.61, 1.163], [0.836, 10.714, 5.134], [10.419, 8.223, 6.46], [5.834, 10.844, 8.096], [5.833, 6.6, 10.298], [9.574, 2.468, 2.088], [9.346, 1.077, 5.724], [10.906, 5.864, 4.525], [0.445, 4.127, 6.743], [0.234, 1.1, 0.174], [4.555, 3.16, 3.977], [0.895, 9.601, 2.155], [4.568, 0.327, 3.383], [2.644, 5.254, 3.012], [8.407, 8.011, 0.113], [9.711, 0.354, 8.796], [2.738, 5.106, 8.056], [5.22, 4.076, 6.703], [7.137, 1.279, 10.391], [7.738, 9.656, 6.184], [3.757, 9.599, 1.131], [5.971, 3.715, 9.462], [3.995, 8.759, 9.172], [9.405, 7.643, 2.651]], "Zr": [[5.763, 7.046, 5.277], [3.866, 9.549, 6.245], [0.102, 5.803, 9.543], [7.817, 10.539, 2.318], [7.227, 2.507, 3.712], [2.706, 1.745, 7.198]]}}, "run_times": ["melt and quench on the learned potential PET-MAD-S 1.6 (with VASP's single points, to correct its pressure), 6 runs (98 to 103 atoms): 2,678 to 8,295 s each on 4 vCPUs (AMD EPYC, Intel Xeon).", "r²SCAN+rVV10 relaxation in VASP, 6 runs (98 to 103 atoms): 337 to 1,993 s each on 16 vCPUs (AMD EPYC).", "r²SCAN response to a field in VASP, 4 runs (98 to 103 atoms): 1,131 to 2,935 s each on 16 vCPUs (AMD EPYC, Intel Xeon).", "r²SCAN response to a field in VASP (again, by damped steps, as the Born charges had missed their sum rule), 3 runs (98 to 103 atoms): 1,055 to 4,956 s each on 16 vCPUs (AMD EPYC, Intel Xeon).", "r²SCAN+rVV10 force constants in VASP, 4 runs (98 to 103 atoms): 407 to 1,733 s each on 16 vCPUs (AMD EPYC, Intel Xeon).", "r²SCAN+rVV10 elastic constants in VASP, 5 runs (98 to 103 atoms): 775 to 1,772 s each on 16 vCPUs (AMD EPYC, Intel Xeon).", "HSE06 levels in VASP, 4 runs (98 to 103 atoms): 129 to 221 s each on 16 vCPUs (AMD EPYC, Intel Xeon).", "r²SCAN optical spectrum in VASP, 4 runs (98 to 103 atoms): 583 to 1,348 s each on 16 vCPUs (AMD EPYC).", "r²SCAN+rVV10 elastic constants in VASP, with no result: 1,149 s on 16 vCPUs (AMD EPYC)."]}